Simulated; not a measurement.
{"formula": "MnFe2O4", "space_group": "Fd-3m", "property": "surface energy and band edges", "of": {"face": "(1 1 1)", "termination": "half a plane of Fe, with Mn at 0.62 Å beneath it as cut"}, "method": {"name": "r²SCAN+U (U = 1.7 eV on Mn and 2.5 eV on Fe) on a slab, with HSE06 for the band edges that are marked so", "program": "dft"}, "notes": ["The cut leaves half of one plane on each side, and a face that ends in a whole plane can have very different values.", "The cut breaks 9.5 Fe–O (2.04 Å) and 6.3 Mn–O (2.01 Å) bonds per nm², for the two new faces together.", "With a U, the d or f electrons at a face may have several states, and no other was sought.", "The slab is bare and stoichiometric. A learned potential (PET-OMat) chose its cut and starting positions, from which r²SCAN+U relaxed it, with its middle held.", "The remaining notes are on the crystal's structure and ground state.", "In our tests on oxides, the gap in r²SCAN with a U missed measured ones by 0.5 eV on average, and was about as often too wide as too narrow.", "r²SCAN+U can choose the wrong magnetic order, or give one to a crystal that really has none."], "caution": "Some of these results are doubtful; see the notes after them.", "structure": {"origin_choice": 2, "cell": {"a": 8.533}, "sites": [["Mn", "8a", 0.125, 0.125, 0.125], ["Fe", "16d", 0.5, 0.5, 0.5], ["O", "32e", 0.2613, 0.2613, 0.2613]], "relaxed_in": "r²SCAN+U (U = 1.7 eV on Mn and 2.5 eV on Fe)", "starting_structure": "a calculated one from the Materials Project", "slab": {"atoms": 140, "thickness_A": 24.6, "surface_cell": {"a": 6.03, "b": 10.45, "gamma": 90.0}}}, "values": {"surface_energy_J_per_m2": null, "ionisation_energy_eV": null, "electron_affinity_eV": null}, "ground_state": {"method": "r²SCAN+U", "program": "dft", "energy_above_hull_meV_per_atom": 0, "magnetic_order": "ferrimagnetic"}, "notes_on_the_results": {"notes": ["Those differ slightly, which adds to the error of any difference between the runs, and can by itself fail a check.", "The slab, or the cell that it's set against, may not have kept the crystal's state of spins and orbitals, since the slab has under a quarter of that cell's gap. So its figures are unreliable, and none is given as a value."], "on_the_method": {"known_error": "None applies, since it gives no value."}}, "run_times": {"this_property": ["The learned potential PET-OMat, first guess at the structure, which DFT may not use (14 atoms): 7 s on 4 vCPUs (Intel Xeon).", "The learned potential PET-OMat, screening and relaxations of candidate slabs, 4 runs: from 92 s (at most 96 atoms, 1 face) to 4.8 min (at most 96 atoms, 7 faces) on 16 vCPUs (AMD EPYC), summing to 11 min.", "r²SCAN+U single point, 21 runs (spin-polarised): from 27 s (28 atoms, 105 k-points) to 17 min (140 atoms, 45 k-points, cell with vacuum) on 16 vCPUs (AMD EPYC), summing to 61 min.", "r²SCAN+U single point, 8 runs (spin-polarised): from 14 s (14 atoms, 80 k-points) to 6.4 min (56 atoms, 20 k-points, cell with vacuum) on 4 vCPUs, summing to 12 min.", "r²SCAN+U relaxation in a fixed cell (84 atoms, 6 k-points, spin-polarised, cell with vacuum, 5 steps): 8 s on one H100 GPU.", "r²SCAN+U relaxation in a fixed cell, 5 runs (spin-polarised, cell with vacuum): from 80 s (84 atoms, 4 k-points, 5 steps) to 4.9 min (140 atoms, 6 k-points, 5 steps) on 16 vCPUs (AMD EPYC), summing to 16 min.", "r²SCAN+U relaxation in a fixed cell (56 atoms, 6 k-points, spin-polarised, cell with vacuum, 6 steps): 2.9 min on 4 vCPUs (Intel Xeon 6975P-C).", "r²SCAN+U single point with band energies, 4 runs (spin-polarised, cell with vacuum): from 5.6 min (84 atoms, 20 k-points, bands at 20 k-points) to 9.1 min (140 atoms, 8 k-points, bands at 14 k-points) on 16 vCPUs (AMD EPYC), summing to 31 min.", "r²SCAN+U single point with band energies (14 atoms, 4×4×4 k-mesh, bands at 1 k-point, spin-polarised): 9 s on 4 vCPUs (AMD EPYC).", "HSE06 single point (14 atoms, 4×4×4 k-mesh, spin-polarised): 25 s on 16 vCPUs (AMD EPYC).", "HSE06 single point, 3 runs (spin-polarised, cell with vacuum): from 2.7 min (84 atoms, 2 k-points) to 5.5 min (84 atoms, 4 k-points) on 16 vCPUs (AMD EPYC), summing to 11 min.", "HSE06 single point (84 atoms, 6 k-points, spin-polarised, cell with vacuum): 7.9 min on 32 vCPUs (AMD EPYC).", "r²SCAN+U relaxation in a fixed cell (140 atoms, 12 k-points, spin-polarised, cell with vacuum, 4 steps): 33 min on 32 vCPUs (AMD EPYC).", "r²SCAN+U single point (84 atoms, 12 k-points, spin-polarised, cell with vacuum): 12 min on 16 vCPUs (AMD EPYC).", "r²SCAN+U single point (84 atoms, 63 k-points, spin-polarised, cell with vacuum): 35 min on 32 vCPUs (AMD EPYC).", "Together these used 80 vCPU-hours and 8 s of an H100.", "These runs were for 7 cuts of its faces together."]}}